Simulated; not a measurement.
{"formula": "Pb3P2S8", "space_group": "P2_13", "property": "surface energy and band edges", "of": {"face": "(2 1 0)", "termination": "Pb (out of PbS), with PbS (out of PbS2) at 0.74 Å, S (out of PbS2) at 1.32 Å, 2 S at 1.73 Å, S at 1.97 Å, S (out of PbS) at 2.07 Å and PbS at 2.18 Å beneath it as cut"}, "method": {"name": "r²SCAN+rVV10 on a slab", "program": "dft"}, "notes": ["The cut isn't flat, but goes round some atoms.", "The cut breaks 9.7 Pb–S (2.88 to 3.24 Å) bonds per nm², for the two new faces together.", "The slab is bare and stoichiometric. A learned potential (PET-OMat) chose its cut and starting positions, from which r²SCAN+rVV10 relaxed it, with its middle held.", "The values leave out spin–orbit coupling.", "The remaining notes are on the crystal's structure and ground state.", "The gap in r²SCAN+rVV10 is typically 20 to 30% too narrow, by our tests.", "With spin–orbit coupling a gap in r²SCAN+rVV10 is usually too narrow, so it needn't be nearer the real one than the gap without."], "caution": "Some of these results are doubtful; see the notes after them.", "values": {"surface_energy_J_per_m2": null, "ionisation_energy_eV": null, "electron_affinity_eV": null}, "structure": {"cell": {"a": 10.931}, "sites": [["Pb", "12b", 0.0071, 0.2753, 0.8878], ["P", "4a", 0.4014, 0.4014, 0.4014], ["P", "4a", 0.6765, 0.6765, 0.6765], ["S", "4a", 0.2936, 0.2936, 0.2936], ["S", "4a", 0.7864, 0.7864, 0.7864], ["S", "12b", 0.0081, 0.745, 0.342], ["S", "12b", 0.0197, 0.701, 0.0377]], "relaxed_in": "r²SCAN+rVV10", "starting_structure": "a calculated one from the Materials Project", "slab": {"atoms": 260, "thickness_A": 24.4, "surface_cell": {"a": 10.93, "b": 24.44, "gamma": 90.0}}}, "ground_state": {"method": "r²SCAN+rVV10", "program": "dft", "energy_above_hull_meV_per_atom": 0, "magnetic_order": "none"}, "notes_on_the_results": {"notes": ["More than 3.5 Å below the face, neighbouring atoms move 0.9 Å against each other as the slab relaxes, so it may no longer be a piece of this crystal. So its figures are unreliable, and none is given as a value.", "The remaining notes are on the crystal's structure and ground state.", "The ground state's band edges weren't searched for again with spin–orbit coupling, so its gap with that may be too wide."], "on_the_method": {"known_error": "None applies, since it gives no value."}}, "run_times": {"this_property": ["The learned potential PET-OMat, first guess at the structure, which DFT may not use (52 atoms): 9 s on 4 vCPUs (AMD EPYC).", "The learned potential PET-OMat, screening and relaxations of candidate slabs, 5 runs: from 10 s (at most 128 atoms) to 5.3 min (at most 200 atoms, 4 faces) on 16 vCPUs (Intel Xeon), summing to 15 min.", "r²SCAN+rVV10 relaxation in a fixed cell, 10 runs (cell with vacuum): from 95 s (52 atoms, 4 k-points, 9 steps) to 10 min (156 atoms, 4 k-points, 11 steps) on 16 vCPUs (Intel Xeon), summing to 57 min.", "r²SCAN+rVV10 single point, 16 runs: from 18 s (52 atoms, 12 k-points) to 4.7 min (260 atoms, 2 k-points, cell with vacuum) on 16 vCPUs, summing to 24 min.", "r²SCAN+rVV10 single point with band energies, 7 runs: from 12 s (52 atoms, 2×2×2 k-mesh, bands at 1 k-point) to 15 min (260 atoms, 2 k-points, bands at 9 k-points, cell with vacuum) on 16 vCPUs (Intel Xeon), summing to 48 min.", "HSE06 single point with band energies (52 atoms, 4 k-points, bands at 3 k-points): 93 s on 32 vCPUs (Intel Xeon).", "HSE06 single point, 3 runs (cell with vacuum): from 2.5 min (52 atoms, 4 k-points) to 7.2 min (104 atoms, 2 k-points) on 16 vCPUs (Intel Xeon), summing to 14 min.", "Together these used 43 vCPU-hours.", "These runs were for 5 cuts of its faces together."]}}